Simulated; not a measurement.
{"formula": "Pd6AgAu", "space_group": "P4/mmm", "property": "Mössbauer parameters", "of": {"nucleus": "197Au"}, "method": {"name": "r²SCAN", "program": "dft", "known_error": "Those of linear gold(I) were 11 to 38% too small, and those of square-planar gold(III) up to 1.9 mm/s off, most of all where the measured one is near zero. These runs use the DFT code's usual PAW data, as the ground state did."}, "notes": ["The hyperfine field rests on the calculated magnetic order, leaves out its orbital and dipolar parts, which can be as large, and isn't given as a value. It has hardly been tested at this nucleus, and may be several times off.", "Spin–orbit coupling is left out, which can move the gradients at and beside Au. In our tests it moved some heavy elements' by next to nothing, and Bi's in Bi₂Se₃ by over half.", "The gradients are those of the magnetic state, whose order, uneven filling of the orbitals or slight distortion can give a site a gradient or an asymmetry that the structure's symmetry forbids."], "caution": "Some of these results are doubtful; see the notes after them.", "values": {"sites": {"Au": {"isomer_shift_mm_per_s": null, "quadrupole_splitting_mm_per_s": -0.01, "contact_hyperfine_field_T": null}}}, "structure": {"cell": {"a": 3.947, "c": 7.958}, "sites": [["Pd", "1a", 0, 0, 0], ["Pd", "1b", 0, 0, 0.5], ["Pd", "4i", 0, 0.5, 0.2492], ["Ag", "1c", 0.5, 0.5, 0], ["Au", "1d", 0.5, 0.5, 0.5]], "relaxed_in": "r²SCAN", "starting_structure": "a calculated one from the Alexandria database"}, "ground_state": {"method": "r²SCAN", "program": "dft", "energy_above_hull_meV_per_atom": 9, "magnetic_order": "ferromagnetic", "kind_of_order_is_decided_in_this_method": false}, "notes_on_the_results": {"notes": ["The parameters are for atoms at rest. Velocities are for the γ ray of 77.3 keV. The splitting has the sign of eQVzz, for the ground level's tabulated quadrupole moment Q of +547 mb (Stone, IAEA, INDC(NDS)-0833, 2021).", "At Au the isomer shift comes out as +0.90 mm/s.", "At Au, a coarser mesh of k-points changes the quadrupole splitting by 0.01 mm/s.", "So its gradient, in 10²¹ V/m², isn't given as a value: Vzz = −0.106 along c and η = 0.", "At Au the calculation gives a contact hyperfine field of −1.0 T, counted as positive along the crystal's net spin moment.", "By Löwdin's projections in the DFT code, Au's d orbitals hold 9.72 electrons, and dxy + dx²−y² − (dxz + dyz)/2 − dz² is 0.00, with z along the axis of Vzz. These counts move charge from anions to cations, so they compare only between sites with like neighbours, and to about 0.03 electron. A positive imbalance makes Vzz more positive, but uneven p orbitals, which aren't counted, often outweigh it.", "The isomer shift is against a source in Pt, from the density at the nucleus by a straight line that is fitted to the measured shifts of 12 sites. It misses those by nearly a fifth of their range, so the shift isn't given as a value.", "The remaining notes are on the crystal's structure and ground state.", "The magnetic order is undecided, since the lowest states are too close to rank with confidence. DFT often gives a metal weak moments that the real one lacks, so this one's may not be real."]}, "run_times": {"this_property": ["r²SCAN single point with electric field gradients (8 atoms, 3,150 k-points, spin-polarised): 95 s on 16 vCPUs (Intel Xeon).", "r²SCAN single point with electric field gradients on a coarser k-mesh as a check (8 atoms, 1,536 k-points, spin-polarised): 89 s on 4 vCPUs (Intel Xeon).", "r²SCAN single point (8 atoms, 810 k-points, spin-polarised): 1.7 min on 4 vCPUs (AMD EPYC).", "Together these used 38 vCPU-minutes."]}}